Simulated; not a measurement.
{"formula": "La10Si8O3", "space_group": "P6/mmm", "property": "pair of antisites", "of": {"defect": "La and Si on each other's sites", "ends_as": "another defect, in which an exchanged atom lies far from the site that it was given", "charge": 0}, "method": {"name": "r²SCAN supercell, relaxed in a fixed cell", "program": "dft", "known_error": "It wasn't checked against measurement; in our tests larger cells changed it by up to 0.52 eV, and may change it by more where the two atoms aren't neighbours or leave their sites."}, "notes": ["Two nearby atoms of unlike elements, from among La and Si, were exchanged in a supercell of 63 atoms that repeats every 11.0 Å, and all atoms were relaxed in the fixed cell.", "An element's sites are numbered in the order in which the structure lists them."], "caution": "Some of these results are doubtful; see the notes after them.", "structure": {"cell": {"a": 10.982, "c": 4.679}, "sites": [["La", "1a", 0, 0, 0], ["La", "3g", 0.5, 0, 0.5], ["La", "6l", 0.2097, 0.4194, 0], ["Si", "2d", "1/3", "2/3", 0.5], ["Si", "6k", 0.2172, 0, 0.5], ["O", "3f", 0.5, 0, 0]], "relaxed_in": "r²SCAN", "starting_structure": "a measured one from the Crystallography Open Database"}, "values": {"energy_to_exchange_two_nearby_atoms_eV": 4.0}, "ground_state": {"method": "r²SCAN", "program": "dft", "energy_above_hull_meV_per_atom": 8, "magnetic_order": "none"}, "notes_on_the_results": {"notes": ["The cheapest pair that stays exchanged is La3–Si2 (3.25 Å), whose exchange takes 4.00 eV.", "The exchanged Si ends 1.5 Å and the exchanged La ends 1.6 Å from the site that it was given, so the energy is that of what the swap turns into, and not of a plain pair of antisites. The distances that shorten by 0.4 Å or more, to under 3.6 Å, are 1 La–O from 2.85 to 2.41 Å, 1 La–Si from 3.25 to 2.83 Å, 2 La–Si from 3.69 to 3.09 Å, 1 La–Si from 4.44 to 3.16 Å, 1 La–Si from 3.99 to 3.32 Å, 2 Si–Si from 3.25 to 2.34 Å and 1 more, which may include new bonds. In all, 1 Si and 1 La move by 1.5 to 1.6 Å.", "The swap is set against the supercell relaxed without it, which lies 0.08 eV under the undistorted crystal. One La lies 7.4 Å away, about as far as the supercell reaches, yet its bond to one Si, which is 6.0 Å from the defect, goes from 3.31 to 3.10 Å. So the distortion may be that of the defect and its copies together, and a lone one's may differ. A learned potential (PET-OMat) gave DFT its first guesses, and found no other low minimum by pushing the atoms around this pair, leaving aside any in which it goes back. Also relaxed: La2–Si2 (4.77 Å) from a pushed guess, 2.34 eV higher; La2–Si2 (4.77 Å) from its first guess, 2.83 eV higher. Part of that comparison is only on the relaxation's coarser k-points. La2–Si2 (3.11 Å) and La1–Si2 (3.34 Å) don't count, since on relaxing one of the two atoms goes back to its own site. Further pairs were relaxed only with that potential, which puts La3–Si1 (3.32 Å), La2–Si1 (3.17 Å), La1–Si2 (7.41 Å) and La1–Si1 (6.76 Å) higher, though it can misrank them."]}, "run_times": {"this_property": ["The learned potential PET-OMat, relaxations of a supercell with an antisite pair, 2 runs (63 atoms): 65 s (2 defect positions) and 71 s (6 defect positions) on 16 vCPUs (AMD EPYC).", "r²SCAN relaxation in a fixed cell, 7 runs (63 atoms, 18 k-points): from 1.9 min (6 steps) to 4.8 min (22 steps) on 16 vCPUs (AMD EPYC), summing to 20 min.", "r²SCAN single point, 5 runs: from 16 s (21 atoms, 324 k-points) to 6.1 min (63 atoms, 108 k-points) on 16 vCPUs (AMD EPYC), summing to 23 min.", "r²SCAN single point (21 atoms, 54 k-points): 20 s on 4 vCPUs (AMD EPYC).", "Together these used 12 vCPU-hours.", "Its runs, timed or not, include those on the perfect crystal."]}}